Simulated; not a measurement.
{"material": "amorphous SiO₂/largely crystalline HfO₂ with an oxide layer of 75% Gd and 25% Be", "family": "dipole layers between amorphous silica and largely crystalline hafnia", "design": {"dopant": "Be", "codopant": "Gd", "share": 75}, "added_cations_1e14_per_cm2": {"Be": 1.81, "Gd": 5.44}, "method": "Learned potentials made this structure. NEP89 quenched the two films, and PET-MAD relaxed them, and then, with every mass set to 25 u, melted the middle of the stack at 5000 K, held it at 3200 K for 4.5 ps, cooled it to 1400 K in 9 ps and then to 100 K, and relaxed it. r²SCAN in VASP at 420 eV (PAW, Γ point, dipole correction) then relaxed it for up to 12 steps, towards 0.12 eV/Å. Atoms tagged 0 stayed where the potentials put them, and those tagged 2 moved as one body. A threshold shift is the vacuum step of a blank, which is the same stack with a layer of HfO₂, less this stack's. The learned potential is poor for open 4f shells, so it melted Y in place of Gd, and only the DFT relaxation tells the two apart. There Gd is trivalent, with its 4f electrons held in the core, so their levels are left out of the gap. Our DFT code has no PAW file of Eu, Gd or Yb with 4f in the core, so VASP calculated these cells. The undoped ones are our DFT code's.", "check_against_measurements": "This method missed its check: for six elements, differences between mean shifts were 0.32 V off, where 0.25 was allowed and predicting no change gives 0.44. That supports a large change's direction, and not its size. The other quantities are unchecked. No measured shift was compared for Be. Measured with Gd alone, in other stacks: about −0.35 V from a cap of unknown dose, though +0.11 V without the gate's silicon overlayer (Caraveo-Frescas et al., Applied Physics Letters, 2012).", "limits": "There is no silicon channel, gate metal or fixed charge, and the layer was put at the interface by hand. The potentials have no explicit long-range electrostatics. PET-MAD's energies favour large dipoles more than r²SCAN's do, so it probably exaggerates differences between layers. The slab's free faces can set its gap. The melt's height is fixed by an assumed volume for each oxide, which the added thickness mostly repeats.", "note": "This is one small glass. Its step scatters from glass to glass by 0.6 to 1.2 V, depending on the layer, so only the mean of many is a prediction. A state's shares are of its weight inside VASP's PAW spheres, and another division would give other shares.", "zero_of_the_shifts": "The blank only adds HfO₂ to HfO₂, which should shift nothing, yet its vacuum step lies 0.26 ± 0.05 V from that of the stack with no layer, for an unknown cause. So the zero of these shifts is unsure by about that much, and those from the blank were mostly more negative than the measured ones.", "threshold_shift_of_all_cells_V": {"mean": -0.339, "standard_error": 0.062, "cells": 125, "mean_from_the_stack_with_no_layer": -0.072}, "r2SCAN": {"vacuum_step_hafnia_less_silica_eV": -1.036, "slab_gap_eV": 3.731, "highest_filled_state_shares": {"O": 0.94, "Si": 0.0, "Hf": 0.04, "Gd": 0.01, "Be": 0.01}, "lowest_empty_state_shares": {"O": 0.16, "Si": 0.0, "Hf": 0.84, "Gd": 0.0, "Be": 0.0}, "threshold_shift_V": -0.557, "largest_force_left_eV_per_angstrom": 0.093, "dopants": {"Be": {"effective_coordination_number": 2.97, "oxygen_bond_angstrom": 1.558, "share_of_its_oxygens_on_Si": 0.67, "share_of_its_oxygens_on_Hf": 0.33}, "Gd": {"effective_coordination_number": 5.34, "oxygen_bond_angstrom": 2.311, "share_of_its_oxygens_on_Si": 0.36, "share_of_its_oxygens_on_Hf": 0.64}}, "Si_O_Si_bridges": 43, "oxygens_on_one_Si": 10, "O_O_bonds": 0}, "structure_from_the_learned_potentials": {"cell_angstrom": [10.5, 10.5, 29.0], "elements": "O O O Si O Si O Si O O O Si Si O Si O Si O O Si O O O Si Si O O O Si Si O Si O Si O Si O Si O Si O O Si O Si O O O O Si O O O O O O O O O O Si O Si O Si O O O O O Si O O O O O Hf O Hf Hf Hf Hf O O O O Hf O O Hf O O Hf O O Hf O O Hf O O O Hf O O O O Hf O Hf Hf O O O Hf O Hf O Hf O Hf O O Hf O O O O O O O O O O Hf Hf O Hf O Hf O O Hf O O O Gd Be O O Gd O Gd O O O O O Gd Be O Gd Gd", "tags": "0001011001011100000101101101110001101010100110110100101011000011010100011111211122112121222222122211211121212212221112121112222121121121221221121111111111111111111", "positions_angstrom": [[5.747, 2.725, 7.823], [1.735, 3.892, 5.854], [0.318, 4.396, 8.001], [6.357, 2.961, 9.279], [6.294, 5.914, 7.683], [4.712, 2.719, 11.733], [0.494, 3.947, 10.576], [0.259, 4.372, 6.373], [9.318, 0.576, 5.592], [10.478, 10.194, 12.543], [5.131, 6.697, 5.587], [9.921, 7.508, 10.998], [0.439, 5.108, 9.477], [9.76, 6.113, 10.158], [8.843, 1.992, 6.253], [10.344, 5.91, 5.97], [7.461, 5.685, 8.785], [9.013, 8.357, 6.232], [1.593, 8.544, 7.956], [5.991, 7.342, 11.103], [6.5, 4.325, 5.632], [5.567, 8.672, 10.184], [8.043, 0.506, 12.109], [5.953, 2.95, 6.234], [1.758, 7.818, 9.382], [6.71, 7.714, 12.497], [3.918, 0.04, 8.819], [2.303, 5.749, 12.867], [0.748, 6.011, 13.356], [4.31, 8.948, 9.19], [9.634, 3.344, 5.763], [9.035, 6.769, 6.434], [1.346, 0.962, 8.625], [3.959, 5.681, 12.731], [3.572, 1.602, 11.967], [6.416, 5.857, 6.053], [0.627, 8.383, 10.355], [2.049, 9.017, 6.474], [7.172, 1.796, 10.048], [10.226, 0.905, 8.656], [6.981, 6.454, 10.144], [4.352, 7.884, 7.926], [3.193, 3.701, 6.582], [1.686, 6.197, 9.325], [7.314, 7.839, 14.036], [0.735, 9.336, 5.616], [3.055, 8.467, 10.113], [8.53, 8.866, 14.199], [9.304, 1.963, 7.822], [7.571, 1.964, 11.623], [8.743, 6.346, 8.007], [9.842, 10.011, 7.929], [4.206, 4.539, 17.571], [4.4, 3.028, 5.669], [8.81, 8.697, 11.022], [3.531, 5.275, 7.063], [5.059, 3.233, 10.219], [4.642, 6.466, 11.47], [7.236, 1.981, 5.917], [2.794, 10.474, 6.581], [9.833, 9.723, 6.329], [7.792, 6.409, 5.479], [9.303, 10.217, 11.444], [8.665, 3.124, 11.998], [3.943, 6.858, 6.689], [9.801, 0.694, 10.209], [7.516, 4.09, 9.102], [4.69, 5.926, 14.098], [2.828, 7.73, 5.876], [3.059, 2.506, 7.704], [2.815, 0.906, 7.934], [6.193, 2.402, 12.407], [1.344, 8.219, 19.278], [9.483, 8.602, 16.842], [9.312, 5.242, 19.517], [0.653, 3.42, 18.025], [0.521, 5.572, 23.091], [6.467, 3.844, 15.445], [7.839, 6.433, 19.327], [0.722, 1.876, 19.29], [2.272, 8.236, 21.986], [7.52, 5.572, 23.091], [7.725, 2.087, 17.639], [0.472, 6.25, 17.419], [7.521, 6.825, 21.507], [4.068, 2.062, 14.941], [9.27, 8.236, 21.989], [2.341, 5.456, 19.268], [7.518, 4.101, 21.703], [5.767, 2.985, 21.993], [0.519, 9.351, 21.703], [9.268, 4.424, 23.518], [7.521, 0.32, 23.097], [7.518, 1.574, 21.515], [5.362, 3.052, 19.861], [0.52, 0.319, 23.097], [5.774, 9.673, 23.518], [2.27, 4.422, 23.52], [0.51, 6.375, 19.453], [1.319, 9.4, 16.233], [7.523, 9.353, 21.7], [7.929, 6.345, 14.503], [7.845, 1.152, 19.412], [2.206, 0.473, 18.74], [5.765, 1.617, 23.469], [7.657, 6.476, 17.325], [2.268, 6.865, 23.458], [9.496, 2.776, 16.878], [5.77, 6.868, 23.461], [4.019, 5.572, 23.089], [4.318, 4.824, 19.519], [4.016, 4.099, 21.701], [9.268, 9.671, 23.521], [9.271, 1.615, 23.469], [2.16, 4.98, 17.128], [0.148, 1.02, 17.157], [2.603, 8.156, 15.355], [2.267, 1.612, 23.472], [9.357, 6.687, 16.159], [5.767, 4.427, 23.515], [4.182, 1.32, 19.411], [9.214, 7.864, 19.777], [2.472, 2.759, 19.941], [2.268, 2.982, 21.996], [0.52, 6.824, 21.506], [4.02, 6.825, 21.505], [2.272, 9.67, 23.516], [9.305, 4.583, 16.026], [9.272, 6.866, 23.463], [9.544, 0.091, 19.291], [5.812, 6.058, 19.482], [0.52, 1.572, 21.514], [1.591, 0.939, 14.231], [9.138, 2.062, 15.033], [9.268, 2.984, 21.995], [0.235, 9.421, 18.132], [4.017, 1.573, 21.514], [5.773, 8.236, 21.986], [5.937, 0.367, 19.522], [4.022, 0.32, 23.096], [4.024, 9.352, 21.702], [9.273, 2.566, 19.911], [5.708, 2.046, 16.043], [0.52, 4.099, 21.704], [10.493, 4.54, 13.157], [1.906, 3.689, 15.698], [5.567, 5.87, 16.049], [10.06, 3.858, 11.778], [3.234, 6.532, 16.323], [6.098, 8.103, 15.11], [8.271, 4.026, 14.206], [4.374, 1.677, 17.502], [2.595, 0.832, 16.351], [4.057, 4.036, 12.453], [2.656, 8.564, 13.451], [10.397, 7.05, 12.448], [3.963, 9.529, 15.875], [6.326, 0.307, 15.531], [9.902, 10.422, 14.886], [5.504, 9.523, 15.509], [0.663, 6.666, 14.829], [2.466, 2.943, 13.838], [2.175, 10.282, 12.436]]}, "structure_after_r2SCAN": {"cell_angstrom": [10.5, 10.5, 29.0], "elements": "O O O Si O Si O Si O O O Si Si O Si O Si O O Si O O O Si Si O O O Si Si O Si O Si O Si O Si O Si O O Si O Si O O O O Si O O O O O O O O O O Si O Si O Si O O O O O Si O O O O O Hf O Hf Hf Hf Hf O O O O Hf O O Hf O O Hf O O Hf O O Hf O O O Hf O O O O Hf O Hf Hf O O O Hf O Hf O Hf O Hf O O Hf O O O O O O O O O O Hf Hf O Hf O Hf O O Hf O O O Gd Be O O Gd O Gd O O O O O Gd Be O Gd Gd", "tags": "0001011001011100000101101101110001101010100110110100101011000011010100011111211122112121222222122211211121212212221112121112222121121121221221121111111111111111111", "positions_angstrom": [[5.747, 2.725, 7.823], [1.735, 3.892, 5.854], [0.318, 4.396, 8.001], [6.359, 2.966, 9.275], [6.294, 5.914, 7.683], [4.741, 2.756, 11.719], [0.552, 3.918, 10.556], [0.259, 4.372, 6.373], [9.318, 0.576, 5.592], [10.472, 10.165, 12.501], [5.131, 6.697, 5.587], [9.919, 7.497, 10.97], [0.475, 5.094, 9.477], [9.786, 6.091, 10.135], [8.843, 1.992, 6.253], [10.344, 5.91, 5.97], [7.461, 5.685, 8.785], [9.013, 8.357, 6.232], [1.593, 8.544, 7.956], [5.996, 7.364, 11.07], [6.5, 4.325, 5.632], [5.593, 8.69, 10.144], [8.024, 0.486, 12.076], [5.953, 2.95, 6.234], [1.772, 7.81, 9.378], [6.696, 7.77, 12.452], [3.918, 0.04, 8.819], [2.303, 5.745, 12.766], [0.762, 6.002, 13.296], [4.319, 8.956, 9.181], [9.634, 3.344, 5.763], [9.035, 6.769, 6.434], [1.346, 0.962, 8.625], [3.964, 5.722, 12.689], [3.601, 1.636, 11.881], [6.416, 5.857, 6.053], [0.639, 8.368, 10.346], [2.049, 9.017, 6.474], [7.156, 1.771, 10.013], [10.226, 0.905, 8.656], [6.999, 6.458, 10.14], [4.352, 7.884, 7.926], [3.193, 3.701, 6.582], [1.715, 6.19, 9.309], [7.314, 7.858, 13.983], [0.735, 9.336, 5.616], [3.065, 8.472, 10.1], [8.562, 8.841, 14.127], [9.304, 1.963, 7.822], [7.592, 1.954, 11.581], [8.743, 6.346, 8.007], [9.842, 10.011, 7.929], [4.091, 4.458, 17.449], [4.4, 3.028, 5.669], [8.806, 8.683, 10.963], [3.531, 5.275, 7.063], [5.079, 3.283, 10.207], [4.647, 6.492, 11.416], [7.236, 1.981, 5.917], [2.794, 10.474, 6.581], [9.833, 9.723, 6.329], [7.792, 6.409, 5.479], [9.29, 10.196, 11.424], [8.71, 3.096, 11.909], [3.943, 6.858, 6.689], [9.789, 0.689, 10.196], [7.516, 4.09, 9.102], [4.646, 6.041, 14.065], [2.828, 7.73, 5.876], [3.059, 2.506, 7.704], [2.815, 0.906, 7.934], [6.236, 2.447, 12.378], [1.331, 8.197, 19.188], [9.548, 8.63, 16.734], [9.251, 5.215, 19.354], [0.619, 3.456, 17.914], [0.477, 5.543, 22.92], [6.422, 3.89, 15.388], [7.792, 6.412, 19.188], [0.694, 1.895, 19.143], [2.228, 8.207, 21.815], [7.476, 5.544, 22.92], [7.682, 2.088, 17.503], [0.43, 6.26, 17.307], [7.478, 6.796, 21.336], [4.057, 2.104, 14.808], [9.226, 8.207, 21.818], [2.279, 5.44, 19.137], [7.475, 4.072, 21.532], [5.724, 2.956, 21.822], [0.476, 9.322, 21.532], [9.225, 4.396, 23.347], [7.478, 0.291, 22.926], [7.474, 1.545, 21.344], [5.303, 3.014, 19.713], [0.476, 0.29, 22.926], [5.731, 9.644, 23.347], [2.226, 4.394, 23.349], [0.447, 6.353, 19.312], [1.348, 9.419, 16.131], [7.479, 9.325, 21.528], [7.928, 6.357, 14.4], [7.814, 1.124, 19.252], [2.147, 0.446, 18.615], [5.721, 1.588, 23.298], [7.674, 6.542, 17.2], [2.225, 6.836, 23.287], [9.454, 2.816, 16.783], [5.726, 6.839, 23.289], [3.975, 5.543, 22.918], [4.238, 4.773, 19.373], [3.973, 4.07, 21.529], [9.224, 9.642, 23.35], [9.228, 1.586, 23.298], [2.102, 4.984, 17.011], [0.125, 1.068, 17.041], [2.636, 8.174, 15.285], [2.224, 1.584, 23.3], [9.355, 6.732, 16.047], [5.724, 4.398, 23.344], [4.162, 1.273, 19.268], [9.187, 7.812, 19.645], [2.448, 2.744, 19.779], [2.224, 2.953, 21.824], [0.476, 6.795, 21.334], [3.977, 6.796, 21.334], [2.229, 9.641, 23.345], [9.279, 4.618, 15.941], [9.229, 6.837, 23.292], [9.504, 0.064, 19.125], [5.766, 5.968, 19.236], [0.476, 1.543, 21.342], [1.581, 0.963, 14.094], [9.113, 2.109, 14.948], [9.224, 2.956, 21.823], [0.302, 9.449, 18.037], [3.973, 1.544, 21.342], [5.729, 8.207, 21.815], [5.908, 0.336, 19.382], [3.978, 0.291, 22.925], [3.981, 9.323, 21.531], [9.239, 2.532, 19.733], [5.68, 2.068, 15.918], [0.476, 4.07, 21.532], [10.535, 4.519, 13.102], [1.877, 3.66, 15.611], [5.541, 5.891, 16.058], [10.096, 3.823, 11.74], [3.201, 6.564, 16.299], [6.121, 8.143, 15.065], [8.215, 4.051, 14.111], [4.384, 1.645, 17.377], [2.578, 0.896, 16.213], [4.122, 4.081, 12.447], [2.649, 8.55, 13.378], [10.373, 7.033, 12.422], [3.983, 9.548, 15.767], [6.327, 0.347, 15.391], [9.894, 10.436, 14.852], [5.518, 9.56, 15.414], [0.708, 6.647, 14.771], [2.386, 2.995, 13.693], [2.186, 10.268, 12.32]]}, "run_times": ["melt and quench of 2 cells with the learned potential PET-MAD, 64 runs (163 atoms): 2,070 to 7,181 s each on 4 vCPUs (AMD EPYC, Intel Xeon).", "r²SCAN relaxation in VASP, 127 runs (163 atoms): 736 to 7,932 s each on 16 vCPUs (AMD EPYC, Intel Xeon).", "HSE06 single point in VASP, 4 runs (163 atoms): 1,262 to 3,246 s each on 16 vCPUs (AMD EPYC)."]}